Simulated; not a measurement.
{"reaction": "Al(nPr)Cl2 → AlCl2 + nPr", "what": "Loss of nPr from dichloro(propyl)aluminium as a radical, in the gas", "ligands": {"nPr": "propyl"}, "about": "Each species is calculated as one uncharged molecule in vacuum, in its lowest form found, whatever its form in a real solid, liquid or vapour. Molecules are chosen to fill series, and some have never been made.", "series": ["Loss of nPr from M(nPr)Cl2 as a radical, in the gas", "Loss of X from AlCl2X as a radical, in the gas", "Loss of nPr from Al(nPr)Z2 as a radical, in the gas"], "method": {"program": "The DFT code, in Gaussian basis sets, with all electrons and scalar relativity (X2C).", "structures": "Shapes, conformers and spins were searched with the learned potential OrbMol-v2. The lowest few of each spin were then relaxed in PBE0-D3(BJ), which also gave the harmonic vibrations. That used x2c-TZVPPall on C and H, and the energies' basis on other atoms.", "energies": "Single points on those structures, each with a search for lower electronic states, in x2c-TZVPPall (quadruple zeta from K on) with added diffuse functions, and with no counterpoise correction. Open shells are unrestricted, and so is a singlet where that lowers it. Each species has the spin that is lowest in ωB97M-V, which is the main method. ωB97M(2) is a double hybrid.", "CCSD(T)": "On restricted Hartree–Fock orbitals, in x2c-TZVPPall, plus MP2's change on going to x2c-QZVPPall with added diffuse functions. Hf to Hg instead have cc-pwCVTZ-PP and cc-pwCVQZ-PP, with core potentials. The valence is correlated, with any shells just under it, and the rest is frozen. It isn't extrapolated to a complete basis.", "thermal_terms": "An ideal gas at 1 bar, of rigid rotors with PBE0-D3(BJ)'s unscaled harmonic vibrations. The entropy of modes under about 100 cm⁻¹ is damped by Grimme's formula. Only one conformer counts, so entropies and free energies of floppy molecules are rough. All the methods share these terms, and the spin–orbit shift.", "charges_and_bond_orders": "Intrinsic charges and spin populations come from the DFT code's own form of intrinsic atomic orbitals, and bond orders are Wiberg–Mayer indices in similar orbitals.", "spin_orbit_coupling": "Only degenerate radicals' first-order lowering is counted, from their PBE0 orbitals, or for a free atom from the DFT code's built-in PBE atom."}, "check_against_measurements": "This reaction counts as unchecked, as the check had too few cases like it. On 36 measured main-group bond enthalpies (nearly all to H, halogens or alkyls, and none of them to Ga or In), ωB97M-V is off by a mean of 10 kJ/mol (3.1%), and passes the marks that were set beforehand.", "check_of_the_search": "Of 139 random reactions that were searched again, with 2.5 times the effort and other random starts, 0 of 263 species and 2 of 32 saddles came out over 4 kJ/mol lower. The largest fall in a barrier was 41 kJ/mol (13%). The reaction enthalpies moved by a mean of 0.1 kJ/mol (0.04%). That leaves out 1 whose repeat hadn't ended.", "products_less_reactants": {"enthalpy_at_298_K_kJ_per_mol": {"ωB97M-V": 339.9, "PBE0-D3(BJ)": 316.3, "r²SCAN-D4": 301.6, "ωB97M(2)": 335.8, "CCSD(T)": 331.8}, "agreement": "The 5 values agree on its sign. They span 38 kJ/mol, or 11% of ωB97M-V's.", "its_parts_kJ_per_mol": {"ωB97M-V electronic energy": 352.1, "spin–orbit shift": 0.0, "PBE0-D3(BJ) zero-point energy": -14.8, "heating to 298 K": 2.6}, "PBE0-D3(BJ)_entropy_at_298_K_J_per_mol_K": 179, "ωB97M-V_Gibbs_energy_at_1_bar_kJ_per_mol": {"298 K": 287, "500 K": 249, "700 K": 211}, "D3(BJ)_dispersion's_part_of_PBE0's_value_kJ_per_mol": 10.9}, "the_broken_bond_in_PBE0-D3(BJ)": {"ligand": "nPr", "distances_Å": {"Al–C": 1.94}, "bond_order": 0.82, "relaxed_force_constant_N_per_m": 234, "ligand's_intrinsic_charge_e": -0.31, "ligand's_Bader_charge_e": -0.68, "electronic_energy_to_part_the_unrelaxed_fragments_kJ_per_mol": 362, "their_relaxation_afterwards_kJ_per_mol": {"the rest": 0, "the ligand": -34}}, "ceilings_on_the_rate": {"method": "A rough ceiling, as no path was searched: the equilibrium constant, times the rate at which the two products would rejoin if every collision of hard spheres 5 Å across did so, and at most kT/h. A barrier to rejoining, a change of spin or the need to line up makes the real rate lower, perhaps by powers of ten. It's the forward rate alone, in the high-pressure limit, so a small molecule at a reactor's pressure can be far slower, and a surface far faster. The rates aren't checked against measurements, and an error of 10 kJ/mol changes one 8-fold at 300 °C. The methods share their entropies, whose error can be tenfold too, and isn't in the spread.", "200 °C": {"log10_of_the_rate_per_s": {"ωB97M-V": -18.2, "PBE0-D3(BJ)": -15.6, "r²SCAN-D4": -13.9, "ωB97M(2)": -17.7, "CCSD(T)": -17.3}, "spread_across_methods_in_powers_of_ten": 4.2, "in_ωB97M-V": {"set_by": "the products' parting", "ΔH_kJ_per_mol": 339, "log10_of_the_prefactor_of_exp(−ΔH/RT)_per_s": 19.3}}, "300 °C": {"log10_of_the_rate_per_s": {"ωB97M-V": -11.6, "PBE0-D3(BJ)": -9.5, "r²SCAN-D4": -8.1, "ωB97M(2)": -11.2, "CCSD(T)": -10.9}, "spread_across_methods_in_powers_of_ten": 3.5, "in_ωB97M-V": {"set_by": "the products' parting", "ΔH_kJ_per_mol": 338, "log10_of_the_prefactor_of_exp(−ΔH/RT)_per_s": 19.2}}, "400 °C": {"log10_of_the_rate_per_s": {"ωB97M-V": -7.0, "PBE0-D3(BJ)": -5.2, "r²SCAN-D4": -4.0, "ωB97M(2)": -6.7, "CCSD(T)": -6.4}, "spread_across_methods_in_powers_of_ten": 3.0, "in_ωB97M-V": {"set_by": "the products' parting", "ΔH_kJ_per_mol": 337, "log10_of_the_prefactor_of_exp(−ΔH/RT)_per_s": 19.2}}}, "species": [{"species": "Al(nPr)Cl2", "name": "dichloro(propyl)aluminium", "formula": "C3H7AlCl2", "spin": "singlet", "starts_relaxed": {"by the learned potential": 32, "by DFT, until clearly higher": 3}, "in_PBE0-D3(BJ)": {"bonds_to_the_centre": [{"ligand": "nPr", "count": 1, "distances_Å": {"Al–C": 1.94}, "bond_order": 0.82, "relaxed_force_constant_N_per_m": 234, "ligand's_intrinsic_charge_e": -0.31}, {"ligand": "Cl", "count": 2, "distances_Å": {"Al–Cl": 2.094}, "bond_order": 0.94, "relaxed_force_constant_N_per_m": 252, "ligand's_intrinsic_charge_e": -0.37}], "angles_degrees": {"C–Al–Cl": [120, 123], "Cl–Al–Cl": [116]}, "centre's_charge_e": {"intrinsic": 1.05, "Bader": 2.33}, "dipole_moment_D": 2.47, "highest_filled_level_eV": -8.25, "orbital_gap_eV": 7.38, "zero_point_energy_kJ_per_mol": 253.5, "entropy_at_298_K_J_per_mol_K": 398, "strongest_harmonic_infrared_bands_[cm⁻¹,km/mol]": [[580, 151], [660, 87], [675, 53], [3038, 46], [3096, 53]], "atoms_Å": "Al 0.000 0.000 0.000; C 1.978 2.112 1.437; C 1.870 0.734 2.066; C 0.482 0.122 1.876; H 2.962 2.558 1.593; H 1.824 2.067 0.351; H 1.231 2.795 1.848; H 2.628 0.077 1.630; H 2.104 0.803 3.133; H 0.431 -0.878 2.319; H -0.278 0.721 2.387; Cl 1.393 -0.675 -1.411; Cl -1.895 0.502 -0.729"}}, {"species": "AlCl2", "name": "aluminium dichloride", "formula": "AlCl2", "spin": "doublet", "⟨S²⟩_in_ωB97M-V": 0.751, "starts_relaxed": {"by the learned potential": 8, "by DFT, until clearly higher": 3}, "in_PBE0-D3(BJ)": {"bonds_to_the_centre": [{"ligand": "Cl", "count": 2, "distances_Å": {"Al–Cl": 2.101}, "bond_order": 1.0, "relaxed_force_constant_N_per_m": 241, "ligand's_intrinsic_charge_e": -0.36}], "angles_degrees": {"Cl–Al–Cl": [119]}, "centre's_charge_e": {"intrinsic": 0.72, "Bader": 1.63}, "centre's_intrinsic_spin_population": 0.83, "dipole_moment_D": 1.49, "highest_filled_level_eV": -6.72, "orbital_gap_eV": 3.38, "zero_point_energy_kJ_per_mol": 7.0, "entropy_at_298_K_J_per_mol_K": 290, "strongest_harmonic_infrared_bands_[cm⁻¹,km/mol]": [[144, 7], [456, 46], [571, 169]], "atoms_Å": "Al 0.000 0.000 0.000; Cl 0.997 0.455 -1.792; Cl 0.917 -1.303 1.369"}}, {"species": "nPr", "name": "propyl radical", "formula": "C3H7", "smiles": "[CH2]CC", "spin": "doublet", "⟨S²⟩_in_ωB97M-V": 0.753}], "run_times": ["search over shapes, conformers and spins, with the learned potential OrbMol-v2, 3 runs (3 to 13 atoms): 9 to 93 s each on 4 vCPUs (AMD EPYC).", "PBE0-D3(BJ) relaxations and vibrations, in the DFT code, 3 runs (3 to 13 atoms): 15 to 202 s each on 4 vCPUs (AMD EPYC).", "single points in four functionals, with PBE0's charges and bond orders, in the DFT code, 3 runs (3 to 13 atoms): 10 to 119 s each on 4 vCPUs (AMD EPYC).", "CCSD(T) in a triple-zeta basis, and MP2 in a quadruple-zeta one, in the DFT code (13 atoms): 52 s on 16 vCPUs (AMD EPYC).", "CCSD(T) in a triple-zeta basis, and MP2 in a quadruple-zeta one, in the DFT code (3 atoms): 8 s on 4 vCPUs (AMD EPYC).", "CCSD(T) in a triple-zeta basis, and MP2 in a quadruple-zeta one, in the DFT code (10 atoms): 22 s on 8 vCPUs (AMD EPYC).", "PBE0-D3(BJ) single points of the two unrelaxed fragments, in the DFT code (3 atoms): 7 s on 4 vCPUs (AMD EPYC)."]}